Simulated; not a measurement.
{"formula": "Si3N4", "space_group": "P31c", "property": "a dopant's or impurity's charge states, levels and formation energy", "of": {"defect": "Mg on Si's site", "site": ["Si", "6c", 0.0863, 0.8328, 0.2922]}, "series": ["Guests on Si's site in Si3N4 (P31c)", "Mg on Si's site in different crystals"], "results": {"r²SCAN": {"method": {"name": "r²SCAN supercell at one k-point, searched from several starting structures in PBEsol, corrected for its size, and set against HSE06's band edges, with the energies of the states that are stable or nearly so from a larger supercell of 168 atoms", "program": "VASP 6.6.1 for the supercells and the alignment of the band edges, and our DFT code for the host's permittivities, gap in HSE06 and competing phases, with our own scripts for the search, the relaxations and the size correction", "known_error": "As it's run here, against 16 measured levels of s and p elements on a site (12 in Si or Ge), this method was 0.09 eV off on average, or 7% of the gap (34% at worst), where guessing mid-gap is 31% off. That passed our mark. It gave no value for 2 more. The tests of the method as it's run here weren't blind: the calculation, and our rules for which values count, were refined after results on those cases had been seen, though nothing was fitted to them. Localised holes have come out as much as 0.8 eV too deep, which for Zn in Ga₂O₃ was 108% of the measured depth. Formation energies were checked only for 8 interstitial 3d metals in Si, and were 0.43 eV (16%) from measured ones on average, and mostly too low.", "formation_energies": "They are VASP's, all shifted by under 0.01 eV, which is our DFT code's difference from it on single points at a charge of −2, each with its own elements. That is because VASP's PAW files here are lighter."}, "values": {"host_band_gap_in_HSE06_eV": 6.13, "stable_charges": [0, -1, -2], "further_charges_may_be_stable": true, "transition_levels": [{"charges": "0/-1", "above_valence_band_eV": null, "below_conduction_band_eV": null}, {"charges": "-1/-2", "rests_on": "the carrier's orbital in the distorted cell without it, which avoids self-interaction", "above_valence_band_eV": 1.9, "below_conduction_band_eV": 4.23, "kind": "hole localised at the defect"}], "formation_energy_with_fermi_level_at_valence_band_top_eV": {"0": null, "-1": 6.21, "-2": 8.11}, "formation_energy_with_fermi_level_in_mid_gap_eV": 1.98, "growth_for_these_energies": {"favours_the_defect": "most", "chemical_potentials_from_elements_at_0_K_eV": {"Mg": -1.8, "Si": -1.6}, "in_equilibrium_with": ["N₂ gas at 1000 K and 1 bar", "solid MgSiN₂ from the Materials Project"]}, "unpaired_electrons": {"-1": 1, "-2": 0}, "capture_of_a_carrier": {"charge_before": -1, "captures": "electron", "zero_phonon_line_eV": 4.23, "relaxation_energy_eV": 0.84, "mean_phonon_energy_meV": 95, "huang_rhys_factor": 8.9, "classical_barrier_to_nonradiative_capture_eV": 3.41, "emission_peak_if_radiative_eV": 3.39, "emission_width_at_300_K_eV": 0.68}}, "bader_charges": {"method": "Bader's partition of r²SCAN's density in our DFT code, on VASP's structures and spins, in units of e. They are usually much smaller than formal charges.", "by_the_cell's_charge": {"−2": {"guest": 1.7, "atom_that_it_replaces": 3.22, "nearest_neighbours": [{"element": "N", "count": 4, "mean_charge": -2.41, "in_the_perfect_crystal": -2.41}]}}}, "second_code": {"method": "Our DFT code repeated the stable states in r²SCAN as single points on VASP's structures and spins, with its own PAW files and its own energies of the elements. It then searched each for a lower electronic state, with the spin free and the atoms held. The structures, the band edges, any change in a larger supercell and any hydrogen-like estimate are taken from the first calculation, so those aren't checked. For a localised carrier only the closed shell at its structure was repeated, since its energy is taken from that.", "levels_above_valence_band": {"(−1/−2)": {"VASP_eV": 1.9, "dft_eV": 1.88, "difference_as_percent_of_the_gap": -0.3}}, "formation_energy_from_the_elements_in_mid_gap": {"VASP_eV": 1.78, "dft_eV": 1.77, "difference_as_percent": -0.1}, "search_by_charge": {"−2": "It found no state more than 0.05 eV lower."}}}, "HSE06": {"method": {"name": "HSE06 supercell at one k-point, with the atoms relaxed from where r²SCAN left them after a search in PBEsol, and from its own state with a further hole, and corrected for its size, with r²SCAN's changes of energy in a larger supercell of 168 atoms", "program": "Our DFT code, after the semilocal runs in VASP 6.6.1, with our own scripts for the search, the relaxations and the size correction", "known_error": "As it's run here, against 18 measured levels of s and p elements on a site (13 in Si or Ge), this method was 0.08 eV off on average, or 9% of the gap (36% at worst), and mostly too high, where guessing mid-gap is 32% off. That passed our mark. The tests of the method as it's run here weren't blind: the calculation, and our rules for which values count, were refined after results on those cases had been seen, though nothing was fitted to them. It usually binds a localised hole less deeply than the study in r²SCAN does."}, "values": {"host_band_gap_eV": 6.13, "stable_charges": [0, -1, -2], "further_charges_may_be_stable": true, "transition_levels": [{"charges": "0/-1", "above_valence_band_eV": 0.71, "below_conduction_band_eV": 5.42}, {"charges": "-1/-2", "above_valence_band_eV": 1.5, "below_conduction_band_eV": 4.63}], "capture_of_a_carrier": {"charge_before": -1, "captures": "electron", "zero_phonon_line_eV": 4.63, "relaxation_energy_eV": 0.85, "mean_phonon_energy_meV": 92, "huang_rhys_factor": 9.2, "classical_barrier_to_nonradiative_capture_eV": 4.2, "emission_peak_if_radiative_eV": 3.78, "emission_width_at_300_K_eV": 0.68}}}, "DD-RSH-CAM": {"method": {"name": "DD-RSH-CAM supercell at one k-point, with the atoms relaxed from where r²SCAN left them after a search in PBEsol, and corrected for its size, with r²SCAN's changes of energy in a larger supercell of 168 atoms", "program": "Our DFT code, after the semilocal runs in VASP 6.6.1, with our own scripts for the search, the relaxations and the size correction", "known_error": "As it's run here, against 16 measured levels of s and p elements on a site (13 in Si or Ge), this method was 0.10 eV off on average, or 10% of the gap (42% at worst), and mostly too high, where guessing mid-gap is 31% off. That passed our mark. It gave no value for 2 more. The tests of the method as it's run here weren't blind: the calculation, and our rules for which values count, were refined after results on those cases had been seen, though nothing was fitted to them. Localised holes have come out over 1 eV too deep, which for Li in MgO is over 150% of the measured depth."}, "values": {"host_band_gap_eV": 7.26, "stable_charges": [0, -1, -2], "further_charges_may_be_stable": true, "transition_levels": [{"charges": "0/-1", "above_valence_band_eV": 1.46, "below_conduction_band_eV": 5.8}, {"charges": "-1/-2", "above_valence_band_eV": 2.23, "below_conduction_band_eV": 5.03}], "capture_of_a_carrier": {"charge_before": -1, "captures": "electron", "zero_phonon_line_eV": 5.03, "relaxation_energy_eV": 0.98, "mean_phonon_energy_meV": 93, "huang_rhys_factor": 10.5, "classical_barrier_to_nonradiative_capture_eV": 4.2, "emission_peak_if_radiative_eV": 4.05, "emission_width_at_300_K_eV": 0.73}}}}, "agreement": "The functionals r²SCAN, HSE06 and DD-RSH-CAM agree that this defect can turn negative (an acceptor level), and that it is stable at a charge of 0, −1 and −2. A level counts here however deep it is, and needn't dope the crystal. Further charges may be stable in each. Of the levels that can be compared, (0/−1) differs most: HSE06 and DD-RSH-CAM put it 12% and 20% of the way up their gaps, and differ by 8% of the gap. Levels that aren't settled in r²SCAN are left out of this comparison, and may differ more. These results aren't independent: the hybrids start from r²SCAN's structures and spins, from each other's, or from their own with a further hole, and try no other charge, and r²SCAN takes HSE06's band edges.", "formation_energy_from_the_elements_in_mid_gap": {"about": "The guest comes from its element at 0 K, and any atom that it replaces returns to its own, so no compound limits their chemical potentials. The Fermi level is in the middle of HSE06's gap, and each method has its own lowest charge there. The elements have r²SCAN's structures and magnetic orders in each method, but for weak moments and moves worth under 0.05 eV, and any change that r²SCAN found in a larger supercell is added in each, unless the notes on HSE06 say otherwise. Unless it's noted otherwise, the r²SCAN and rev-vdW-DF2 values are VASP's, shifted by our DFT code's difference from it on single points in r²SCAN. The HSE06 value comes from the same code and supercells as its levels, with no dispersion forces. The rev-vdW-DF2 value comes from single points in VASP on r²SCAN's structures and spins, at each charge within 0.5 eV of the lowest in r²SCAN. HSE06's and rev-vdW-DF2's formation energies haven't been checked against measurements.", "r²SCAN": {"program": "VASP, shifted towards our DFT code", "charge": -2, "energy_eV": 1.77}, "HSE06": {"program": "our DFT code", "charge": -2, "energy_eV": 1.82, "by_charge_with_fermi_level_at_valence_band_top_eV": {"0": 5.73, "−1": 6.45, "−2": 7.95}}, "rev-vdW-DF2": {"program": "VASP, shifted towards our DFT code", "charge": -2, "energy_eV": 1.7}, "agreement": {"on_the_sign": "they agree", "spread_eV": 0.12, "spread_as_percent_of_the_mean_size": 7}}, "explaining_quantities": {"about": "These are for the first supercell, and the charges that came out stable, except those whose energy is only an estimate. Each functional relaxes from the last one's structure, and stops once it's predicted to gain under 8 meV more (16 in r²SCAN, after its first step), so distances may be a few hundredths of an Å off its own minimum, or still the last one's. One k-point can split bonds that should be equal, by as much as 6% for a soft centre in a narrow gap, and so a splitting of that size doesn't show a real distortion. A guest's move off its site may be false too. Orbitals are Kohn–Sham ones at the supercell's one k-point, which misses the band edges, and count from that functional's own valence-band top with no correction for the cell's charge, so they aren't transition levels. The nearest atoms needn't all be bonded.", "host_band_edges_on_r²SCAN's_structure_with_the_mean_potentials_aligned": {"r²SCAN": {"valence_band_top_eV": 0.0, "conduction_band_bottom_eV": 5.33}, "HSE06": {"valence_band_top_eV": -0.71, "conduction_band_bottom_eV": 5.42}}, "host_static_permittivity_in_r²SCAN_principal_values": [7.6, 7.8, 7.8], "r²SCAN": {"moments_and_shares": "within VASP's atomic spheres", "nearest_atoms_of_the_replaced_atom_Å": {"N": [1.72, 1.73, 1.74, 1.74]}, "by_charge": {"-1": {"nearest_atoms_Å": {"N": [1.9, 1.92, 1.95, 1.98]}, "guest_off_its_site_Å": 0.05, "largest_move_of_a_host_atom_Å": 0.22, "percent_of_the_trapped_carrier_on_the_guest": 0}, "-2": {"nearest_atoms_Å": {"N": [1.92, 1.94, 1.94, 1.96]}, "guest_off_its_site_Å": 0.04, "largest_move_of_a_host_atom_Å": 0.23, "the_cell's_moment_μB": 0, "highest_filled_orbital": {"eV": 0.41, "percent_on_the_guest": 0}, "lowest_empty_orbital": {"eV": 5.7, "percent_on_the_guest": 0}}}}, "HSE06": {"moments_and_shares": "Hirshfeld's and Voronoi's, in our DFT code", "nearest_atoms_of_the_replaced_atom_Å": {"N": [1.72, 1.73, 1.74, 1.74]}, "by_charge": {"0": {"nearest_atoms_Å": {"N": [1.88, 1.91, 1.98, 2.03]}, "guest_off_its_site_Å": 0.14, "largest_move_of_a_host_atom_Å": 0.24, "the_cell's_moment_μB": 2, "moment_on_the_guest_μB": 0.03, "highest_filled_orbital": {"eV": -0.09, "percent_on_the_guest": 1}, "lowest_empty_orbital": {"eV": 1.26, "percent_on_the_guest": 1}}, "-1": {"nearest_atoms_Å": {"N": [1.9, 1.93, 1.95, 1.99]}, "guest_off_its_site_Å": 0.06, "largest_move_of_a_host_atom_Å": 0.23, "the_cell's_moment_μB": 1, "moment_on_the_guest_μB": 0.01, "highest_filled_orbital": {"eV": 0.1, "percent_on_the_guest": 1}, "lowest_empty_orbital": {"eV": 1.61, "percent_on_the_guest": 1}}, "-2": {"nearest_atoms_Å": {"N": [1.92, 1.94, 1.94, 1.96]}, "guest_off_its_site_Å": 0.04, "largest_move_of_a_host_atom_Å": 0.23, "the_cell's_moment_μB": 0, "highest_filled_orbital": {"eV": 0.4, "percent_on_the_guest": 1}, "lowest_empty_orbital": {"eV": 6.5, "percent_on_the_guest": 0}}}}, "DD-RSH-CAM": {"moments_and_shares": "Hirshfeld's and Voronoi's, in our DFT code", "nearest_atoms_of_the_replaced_atom_Å": {"N": [1.72, 1.73, 1.74, 1.74]}, "by_charge": {"0": {"nearest_atoms_Å": {"N": [1.9, 1.92, 1.97, 2.01]}, "guest_off_its_site_Å": 0.05, "largest_move_of_a_host_atom_Å": 0.24, "the_cell's_moment_μB": 2, "moment_on_the_guest_μB": 0.03, "highest_filled_orbital": {"eV": -0.09, "percent_on_the_guest": 1}, "lowest_empty_orbital": {"eV": 2.64, "percent_on_the_guest": 2}}, "-1": {"nearest_atoms_Å": {"N": [1.9, 1.92, 1.94, 2.0]}, "guest_off_its_site_Å": 0.08, "largest_move_of_a_host_atom_Å": 0.23, "the_cell's_moment_μB": 1, "moment_on_the_guest_μB": 0.01, "highest_filled_orbital": {"eV": 0.12, "percent_on_the_guest": 1}, "lowest_empty_orbital": {"eV": 3.1, "percent_on_the_guest": 1}}, "-2": {"nearest_atoms_Å": {"N": [1.92, 1.94, 1.95, 1.96]}, "guest_off_its_site_Å": 0.04, "largest_move_of_a_host_atom_Å": 0.23, "the_cell's_moment_μB": 0, "highest_filled_orbital": {"eV": 0.42, "percent_on_the_guest": 1}, "lowest_empty_orbital": {"eV": 7.63, "percent_on_the_guest": 0}}}}}, "structure": {"host": {"relaxed_in": "r²SCAN", "relaxed_by": "our DFT code", "cell": {"a": 7.753, "c": 5.62}, "sites": [["Si", "6c", 0.082, 0.5124, 0], ["Si", "6c", 0.0863, 0.8328, 0.2922], ["N", "2a", 0, 0, 0.2929], ["N", "2b", "1/3", "2/3", 0.9444], ["N", "6c", 0.0034, 0.6852, 0.0387], ["N", "6c", 0.0456, 0.3902, 0.2727]], "starting_structure": "a calculated one from the Materials Project"}, "defect_in_r²SCAN": {"supercell_vectors_Å": [[3.876, -6.714, 5.62], [-7.753, 0.0, 5.62], [-3.876, -6.714, -5.62]], "the_16_nearest_atoms_from_the_guest_by_charge_Å": {"-1": [["N", -0.09, -1.12, 1.53], ["N", 1.65, 0.96, -0.19], ["N", -0.18, -1.18, -1.54], ["N", -1.52, 1.27, -0.03], ["Si", 2.34, 0.6, -1.66], ["Si", 0.23, -2.71, 1.17], ["Si", 1.15, -2.16, -1.67], ["Si", -1.04, -0.62, 2.78], ["Si", -1.03, -0.63, -2.83], ["Si", 2.35, 1.71, 1.1], ["Si", -3.07, 0.54, -0.04], ["Si", -1.08, 2.93, -0.04], ["N", -1.34, 1.12, 2.65], ["N", -1.35, 1.1, -2.74], ["N", 1.36, -2.99, -0.13], ["N", -3.06, -1.19, -0.15]], "-2": [["N", -0.03, -1.14, 1.54], ["N", -1.48, 1.25, -0.03], ["N", 1.71, 0.91, -0.17], ["N", -0.13, -1.19, -1.55], ["Si", 2.38, 0.57, -1.65], ["Si", 0.29, -2.73, 1.18], ["Si", 1.2, -2.17, -1.67], ["Si", -1.04, 2.83, -0.03], ["Si", -2.97, 0.55, -0.04], ["Si", -0.98, -0.63, 2.8], ["Si", -0.97, -0.65, -2.84], ["Si", 2.4, 1.67, 1.11], ["N", -1.28, 1.09, 2.77], ["N", -3.01, -1.21, -0.14], ["N", -1.29, 1.07, -2.85], ["N", 1.42, -3.02, -0.13]]}}}, "notes": {"on all the methods": ["Charges from 0 to −2 were calculated, in a supercell of 84 atoms whose images lie 9.6 Å apart. There, at one mean-value k-point, away from Γ, VASP relaxed 50 defect structures with PBEsol, and then, with r²SCAN, the best at each charge that the defect held. A relaxation stops, often at its first step in the second functional, once it is predicted to gain under 4 meV more in the first or 8 meV in the second (16 after its first step), and that gain is counted. One that runs out of steps may have up to 50 meV left. The size correction (after Kumagai and Oba) uses a static permittivity of 7.6 to 7.8 by axis. Of the structures in PBEsol, 12 began from random distortions on the reported site, at charges of 0, −1 and −2. Where PBEsol left other forms near the best there, the lowest few were relaxed in r²SCAN too. That stage found no clearly lower state that is counted. Each of two sites of Si had its own search through the charges. The numbers here are for the site Si2, on which the defect costs least in PBEsol at a charge of −2.", "The levels on the other site are only for information, and are from r²SCAN's energies in the first supercell, counted from HSE06's valence-band top. On Si1 it costs 0.04 eV more in mid-gap, and has (0/−1) unsettled at 1.18 eV; (−1/−2) at 1.86 eV.", "Only the nearest neighbours are listed, so longer bonds may be left out.", "An element's sites are numbered in the order in which the structure lists them.", "Every value leaves out spin–orbit coupling, which in r²SCAN hardly changes the host's gap.", "The host was relaxed with its symmetry kept. On a coarser k-mesh that both codes took, VASP's gap with the supercell's PAW files differs from our DFT code's in HSE06 by +0.006 eV (+0.1%), and in DD-RSH-CAM by +0.043 eV (+0.6%). The conduction-band bottom is set by our DFT code's gap, so depths below it from VASP's cells would change by as much against VASP's own.", "DD-RSH-CAM's share of exact exchange comes from the electronic permittivity in r²SCAN, and wasn't made self-consistent. Fitted to the screening in the random-phase approximation on r²SCAN's bands, its inverse range is 1.46 Å⁻¹.", "The search can still miss a lower structure. In 91 settled defects of a random sample, twelve further random starting structures at each charge that they held lowered the least energy at some Fermi level by over 0.1 eV in 11, in r²SCAN's first supercell. The median of those falls was 0.4 eV (17% of the gap), and the largest 1.9 eV. Counting unstable charges too, 27 of 424 states fell by over 0.1 eV. This record's values include no such further random structures.", "To scale any error here, 0.1 eV is 1.6% of this crystal's gap in HSE06. The tests and other runs of ours that the methods' notes cite mostly used earlier builds of the programs."], "on r²SCAN": ["Aligned by the mean electrostatic potential, HSE06's valence-band top lies 0.71 eV below r²SCAN's, and its conduction-band bottom 0.09 eV above r²SCAN's, whose gap is 5.33 eV with the supercell's settings. Unless it is said below, a deep level stays put while those edges move, so its depth changes by that edge's shift.", "With r²SCAN, VASP also relaxed the states that are stable or nearly so in a larger supercell, of 168 atoms whose images lie 13.4 Å apart, and corrected them likewise. That changed their energies by 0.00 eV at −1, 0.00 eV at −1 with the hole trapped and −0.02 eV at −2. The results include those changes, while the structures and the relaxation that follows a capture are the first cell's. Any other charge takes the change of the nearest one that was repeated without a trapped carrier. Counting from the valence-band top, the first cell alone gave (0/−1) not settled; (−1/−2) at 1.92 eV.", "The level (0/−1) isn't given: a further hole may well be held like the one before it, but this method can't show how deeply. At the level (−1/−2) the hole is localised on a single N (one with 1 Mg and 2 Si neighbours). Its energy is taken from the orbital that it empties, in the distorted cell with that orbital filled, since r²SCAN would spread it out, and moves with the valence-band top from r²SCAN to HSE06. It isn't known whether the defect can turn positive.", "At a charge of −2, it has 4 N at 1.92 to 1.96 Å, where Si had 4 N at 1.73 Å. At a charge of −1 the defect has the localised hole. 62% of its orbital is on one N, with 23% in all on two more N nearby. The first N's 2 bonds to Si, of 1.64 Å, lengthen by 0.08 Å, and its bond to Mg, of 1.94 Å, lengthens by 0.04 Å.", "At a charge of −1 the defect can capture an electron from the conduction-band bottom, which frees 4.23 eV. The atoms then move, by 1.0 amu^½ Å in mass-weighted distance, and give 0.84 eV to phonons, so the emission peaks at 3.39 eV. Of that relaxation, 0.25 eV is the correction for the cell's size, mostly for the ions' polarisation beyond it. The motion and its forces are only those within the cell. By the forces that set off that motion, the phonons' mean energy is 95 meV, and so the Huang–Rhys factor is 8.9. That makes the band 0.66 eV wide at half its height in the cold, and 0.68 eV at 300 K. The two states' parabolas cross 3.4 eV up, which is the classical barrier to capture without light. Any error in HSE06's gap passes into these energies. Stiff modes rule the phonons' mean energy, so the Huang–Rhys factor is a lower bound. The electron is taken from its band's edge, though by this method it first traps itself in this crystal, by 0.35 eV, which would lower the zero-phonon line by as much. In our tests of an earlier version of this method in GaN, emission peaks were 0.15 to 0.9 eV too low, or 4 to 26% of its gap.", "These further numbers aren't settled. A state at a charge of 0 isn't counted, since this method can't put a further, loosely held hole on the same footing as the trapped first one. If it is counted, then by r²SCAN's own states, at 0, −1 and −2, without the trapped one, (0/−1) lies 0.99 eV above the valence-band top.", "By this method a hole also traps itself in the perfect crystal, by perhaps 0.29 eV, so no more than the rest of its depth binds it to the defect.", "These numbers aren't settled, and are only for information. With the Fermi level at the valence-band top, the formation energy came out at 5.96 eV or less at a charge of 0. A bound isn't a run's energy, but that of the next charge with a weakly bound carrier added.", "N₂ is taken as no richer than at 1000 K and 1 bar, and all else is at 0 K. With the Fermi level less than 2.08 eV below the conduction-band bottom its energy is below zero, so it would form until it had pushed the Fermi level back.", "HSE06 often makes so wide a gap too narrow, by a few tenths of an eV or, in the widest, by over 2 eV, so levels may lie further from one edge or both than is given, and one just inside the true gap may be missed. The edges' error also passes into the formation energies of charged states, and of those with a shallow or localised carrier.", "The chemical potentials rest on energies at 0 K in r²SCAN, by our DFT code, of the elements, the host and any competing phases, each relaxed within its symmetry and searched for lower magnetic states in small cells. Those phases were picked from lists of known and predicted crystals by earlier calculations and learned potentials' estimates, so one may have been missed. Unmeasured cells that seem to be only the host with a little of the guest weren't counted."], "on HSE06": ["Our DFT code then relaxed the perfect cell and five of the defect's structures in HSE06, on the same lattice. The perfect cell's atoms moved by up to 0.01 Å, which gained 0.01 eV, and the defect's structures were given the same moves beforehand. The valence-band top and the gap of 6.13 eV are HSE06's by our DFT code for the crystal's own cell, whose atoms were relaxed likewise, but on a k-mesh and with its symmetry kept. That hardly changed the gap.", "At each structure's end our DFT code searched for a lower electronic state, with the net spin free. The atoms were held in that search, so it can miss a state that is lower only once they have moved. For the states that count it found none more than 0.03 eV lower.", "At a charge of 0 the defect was also relaxed from this hybrid's state at a charge of −1, with a further hole put on another N nearby, which gave the state that counts, whose gain on relaxing is from there. It takes the larger supercell's change at −1, whatever is said of its own charge.", "With r²SCAN, VASP also relaxed the states that are stable or nearly so in a larger supercell, of 168 atoms whose images lie 13.4 Å apart, and corrected them likewise. That changed their energies by 0.00 eV at −1 and −0.02 eV at −2. HSE06 wasn't run in that cell, and its energies at those charges are given the same changes. Any other charge takes the change of the nearest one that was repeated without a trapped carrier. Where its own hole is spread and not trapped, that state takes the change of the one without it.", "As the Fermi level rises through the gap, the defect's charge goes from 0 to −1, then −2. (0/−1) lies 0.71 eV above the valence-band top and 5.42 eV below the conduction-band bottom. (−1/−2) lies 1.50 eV above the valence-band top and 4.63 eV below the conduction-band bottom. No positive state was found to be stable in the gap.", "Counting from the valence-band top, the study from r²SCAN's energies, in the same gap, has (0/−1) not settled; (−1/−2) at 1.90 eV. That study's energy at a charge of −1 isn't plain r²SCAN's, whose self-interaction tends to spread a carrier. The trapped hole's energy is taken from its orbital, as calculated in the same structure without that carrier.", "At a charge of −2, it has 4 N at 1.92 to 1.96 Å, where Si had 4 N at 1.73 Å. At a charge of −1, with one unpaired electron and 57% of the atoms' spin on one N, it has 4 N at 1.90 to 1.99 Å, where Si had 4 N at 1.73 Å. At a charge of 0, with two unpaired electrons and 63% of the atoms' spin on two N, it has 4 N at 1.88 to 2.03 Å, where Si had 4 N at 1.73 Å.", "The defect's own relaxation in HSE06 gained 0.39 eV at 0, 0.01 eV at −1 and 0.00 eV at −2. With self-interaction taken out, the study in r²SCAN traps a hole 1.90 eV from the valence-band top, at a charge of −1. Methods can differ by half an eV or more on such a carrier, even on one structure.", "At a charge of −1 the defect can capture an electron from the conduction-band bottom, which frees 4.63 eV. The atoms then move, by 1.1 amu^½ Å in mass-weighted distance, and give 0.85 eV to phonons, so the emission peaks at 3.78 eV. Of that relaxation, 0.23 eV is the correction for the cell's size, mostly for the ions' polarisation beyond it. The motion and its forces are only those within the cell. By the forces that set off that motion, the phonons' mean energy is 92 meV, and so the Huang–Rhys factor is 9.2. That makes the band 0.66 eV wide at half its height in the cold, and 0.68 eV at 300 K. The two states' parabolas cross 4.2 eV up, which is the classical barrier to capture without light. Any error in HSE06's gap passes into these energies. Stiff modes rule the phonons' mean energy, so the Huang–Rhys factor is a lower bound. This hybrid's light, as it's calculated here, wasn't checked against measurement.", "No run was made at a positive charge, since the search stops where PBEsol shows no level of the defect's own for more holes, so such a state isn't ruled out.", "HSE06 often makes so wide a gap too narrow, by a few tenths of an eV or, in the widest, by over 2 eV, so levels may lie further from one edge or both than is given, and one just inside the true gap may be missed.", "The search can miss holes that are trapped on separate anions, and the hybrid was given a further start for them only where its notes say so, on one choice of atoms. So a state with several holes may lie lower than any here, by some tenths of an eV or more, which would move or add levels on the valence band's side.", "A further hole began with its spin parallel to the others. "], "on DD-RSH-CAM": ["Our DFT code then relaxed the perfect cell and four of the defect's structures in DD-RSH-CAM, on the same lattice. The perfect cell's atoms moved by up to 0.02 Å, which gained 0.04 eV, and the defect's structures were given the same moves beforehand. The valence-band top and the gap of 7.26 eV are DD-RSH-CAM's by our DFT code for the crystal's own cell, whose atoms were relaxed likewise, but on a k-mesh and with its symmetry kept. That widened the gap by 0.02 eV. DD-RSH-CAM's share of exact exchange falls from 100% at short range to 25% at long range, which is the inverse of the crystal's electronic permittivity, and is half way between at 0.3 Å.", "At each structure's end our DFT code searched for a lower electronic state, with the net spin free. The atoms were held in that search, so it can miss a state that is lower only once they have moved. For the states that count it found none more than 0.03 eV lower.", "With r²SCAN, VASP also relaxed the states that are stable or nearly so in a larger supercell, of 168 atoms whose images lie 13.4 Å apart, and corrected them likewise. That changed their energies by 0.00 eV at −1 and −0.02 eV at −2. DD-RSH-CAM wasn't run in that cell, and its energies at those charges are given the same changes. Any other charge takes the change of the nearest one that was repeated without a trapped carrier. Where its own hole is spread and not trapped, that state takes the change of the one without it.", "As the Fermi level rises through the gap, the defect's charge goes from 0 to −1, then −2. (0/−1) lies 1.46 eV above the valence-band top and 5.80 eV below the conduction-band bottom. (−1/−2) lies 2.23 eV above the valence-band top and 5.03 eV below the conduction-band bottom. No positive state was found to be stable in the gap.", "Counting from the valence-band top, the study from r²SCAN's energies, in HSE06's gap of 6.1 eV, has (0/−1) not settled; (−1/−2) at 1.90 eV. That puts (−1/−2) 4.23 eV below HSE06's conduction-band bottom. That study's energy at a charge of −1 isn't plain r²SCAN's, whose self-interaction tends to spread a carrier. The trapped hole's energy is taken from its orbital, as calculated in the same structure without that carrier.", "At a charge of −2, it has 4 N at 1.92 to 1.96 Å, where Si had 4 N at 1.73 Å. At a charge of −1, with one unpaired electron and 64% of the atoms' spin on one N, it has 4 N at 1.90 to 2.00 Å, where Si had 4 N at 1.73 Å. At a charge of 0, with two unpaired electrons and 68% of the atoms' spin on two N, it has 4 N at 1.90 to 2.01 Å, where Si had 4 N at 1.73 Å.", "The defect's own relaxation in DD-RSH-CAM gained 0.31 eV at 0, 0.06 eV at −1 and 0.01 eV at −2. With self-interaction taken out, the study in r²SCAN traps a hole 1.90 eV from the valence-band top, at a charge of −1. Methods can differ by half an eV or more on such a carrier, even on one structure.", "At a charge of −1 the defect can capture an electron from the conduction-band bottom, which frees 5.03 eV. The atoms then move, by 1.2 amu^½ Å in mass-weighted distance, and give 0.98 eV to phonons, so the emission peaks at 4.05 eV. Of that relaxation, 0.23 eV is the correction for the cell's size, mostly for the ions' polarisation beyond it. The motion and its forces are only those within the cell. By the forces that set off that motion, the phonons' mean energy is 93 meV, and so the Huang–Rhys factor is 10. That makes the band 0.71 eV wide at half its height in the cold, and 0.73 eV at 300 K. The two states' parabolas cross 4.2 eV up, which is the classical barrier to capture without light. Any error in DD-RSH-CAM's gap passes into these energies. Stiff modes rule the phonons' mean energy, so the Huang–Rhys factor is a lower bound. This hybrid's light, as it's calculated here, wasn't checked against measurement.", "No run was made at a positive charge, since the search stops where PBEsol shows no level of the defect's own for more holes, so such a state isn't ruled out.", "The search can miss holes that are trapped on separate anions, and the hybrid was given a further start for them only where its notes say so, on one choice of atoms. So a state with several holes may lie lower than any here, by some tenths of an eV or more, which would move or add levels on the valence band's side."]}, "run_times": ["HSE06 single point, with a search for lower states, in our DFT code, 2 runs (84 atoms): 118 to 182 s each on 8 vCPUs (AMD EPYC, Intel Xeon).", "HSE06 relaxation, with a search for lower states, in our DFT code, 6 runs (84 atoms): 106 to 1,123 s each on 8 vCPUs (AMD EPYC, Intel Xeon).", "HSE06 band edges of the host in our DFT code (28 atoms): 16 s on 16 vCPUs (AMD EPYC).", "HSE06 relaxation of the host's own cell in our DFT code (28 atoms): 45 s on 8 vCPUs (AMD EPYC).", "HSE06 band edges of the host in our DFT code (28 atoms): 135 s on 8 vCPUs (Intel Xeon).", "DD-RSH-CAM single point, with a search for lower states, in our DFT code, 2 runs (84 atoms): 181 to 237 s each on 8 vCPUs (AMD EPYC, Intel Xeon).", "DD-RSH-CAM relaxation, with a search for lower states, in our DFT code, 5 runs (84 atoms): 117 to 2,411 s each on 8 vCPUs (AMD EPYC, Intel Xeon).", "DD-RSH-CAM band edges of the host in our DFT code (28 atoms): 34 s on 16 vCPUs (AMD EPYC).", "DD-RSH-CAM relaxation of the host's own cell in our DFT code (28 atoms): 90 s on 8 vCPUs (AMD EPYC).", "DD-RSH-CAM band edges of the host in our DFT code (28 atoms): 92 s on 8 vCPUs (AMD EPYC).", "HSE06 single point of a reference in our DFT code, 2 runs (2 atoms): 13 to 24 s each on 8 vCPUs (AMD EPYC).", "r²SCAN single point, with a search for lower states, in our DFT code, 3 runs (84 atoms): 33 to 110 s each on 8 vCPUs (AMD EPYC, Intel Xeon).", "r²SCAN single point of a reference in our DFT code, 2 runs (2 atoms): 3 s each on 8 vCPUs (AMD EPYC)."]}